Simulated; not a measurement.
{"formula": "Rb2VI4Br2", "space_group": "C2/m", "property": "magnetic ordering temperature, exchange couplings and magnons", "method": {"name": "r²SCAN+U+rVV10 (U = 1 eV on V) fit to collinear orders' energies, with a classical Monte Carlo", "program": "The DFT code and UppASD 6.0.2", "known_error": "On oxides and fluorides with a U it was mostly too low, and came within a quarter of the measured ordering temperature for 7 of 9 in our first test but only 1 of 11 in a second, where it gave 0.1 to 2 times the measured one, and it was far too high for a ferromagnetic iodide."}, "notes": ["These values belong to the calculated collinear order, which may well not be the real one, and another order would have others.", "The couplings are from the energies of collinear orders, with the relaxed crystal held. 14 runs were made, in cells of up to 36 atoms. The k-meshes have 16 to 36 points.", "The model leaves out anisotropy, which can hold a collinear order against a small gain.", "The Curie–Weiss temperature is much rougher than an ordering temperature, and can have the wrong sign where couplings compete.", "A coupling's neighbours are the number of such pairs that an atom of its first site has, on average.", "With the same couplings, quantum spins S would have mean-field and Curie–Weiss temperatures (S + 1)/S times as large as these classical ones.", "With a U the couplings and magnons may still be too strong. Classical spins order too low, which can hide that in the temperature.", "The values leave out spin–orbit coupling.", "The remaining notes are on the crystal's structure and ground state.", "The ground state's two gaps alone don't show whether spin–orbit coupling has inverted the bands.", "In our tests on five chlorides and bromides, the gap in r²SCAN with a U was up to 1.5 eV too narrow.", "r²SCAN+U+rVV10 can choose the wrong magnetic order, or give one to a crystal that really has none.", "A U can give moments to a compound with one d electron that really has none, as it does the metal SrVO₃, and VO₂, whose ions really pair."], "caution": "Some of these results are doubtful; see the notes after them.", "structure": {"cell": {"a": 12.86, "b": 8.008, "c": 6.422, "beta": 99.16}, "sites": [["Rb", "4i", 0.3535, 0, 0.2195], ["V", "2a", 0, 0, 0], ["I", "8j", 0.1078, 0.246, 0.2554], ["Br", "4i", 0.1351, 0, 0.784]], "relaxed_in": "r²SCAN+U+rVV10 (U = 1 eV on V)", "starting_structure": "a calculated one from the Alexandria database"}, "values": {"curie_temperature_K": null, "mean_field_temperature_K": null, "curie_weiss_temperature_K": 15, "model_keeps_the_order": false, "magnon_bandwidth_meV": null, "mean_spins_with_what_they_induce_μB": {"V": 1.0}, "chief_couplings": [{"pair": "V–V", "distance_Å": 6.42, "neighbours": 2, "J_meV": 1.66}, {"pair": "V–V", "distance_Å": 7.57, "neighbours": 4, "J_meV": 0.22}, {"pair": "V–V", "distance_Å": 8.01, "neighbours": 2, "J_meV": -0.4}, {"pair": "V–V", "distance_Å": 9.24, "neighbours": 4, "J_meV": 0.13}]}, "ground_state": {"method": "r²SCAN+U+rVV10", "program": "dft", "energy_above_hull_meV_per_atom": 94, "magnetic_order": "ferromagnetic", "kind_of_order_is_decided_in_this_method": false}, "notes_on_the_results": {"notes": ["They are fitted to E = −Σ J e·e over pairs of unit vectors, so a positive J favours parallel spins. There are 4 couplings, out to 9.2 Å, which take in those of longer bonds. The fit misses the energies by 0.09 meV per spin, where those energies span 4.3 meV per spin. So large a misfit could hide weak couplings that matter, so the results are rough.", "All of one atom's couplings add up to: V +3.94 meV.", "Cooled in UppASD, the model ends in a spiral with a period of about 22 Å, 0.24 meV per spin below this order. That gain is 10.9% of the cooled state's energy. In that state the V–V pairs at 7.57 Å that are parallel in this order have a mean cosine of +0.42, and the V–V pairs at 8.01 Å that are parallel in this order have a mean cosine of −0.65.", "In a classical Monte Carlo (UppASD) the cooled state orders at 8.4 K, against 17 K in mean field. Since that state isn't the collinear order that was calculated, neither of its temperatures is given as a value.", "The remaining notes are on the crystal's structure and ground state.", "The magnetic order is undecided, since the lowest states are too close to rank with confidence."]}, "run_times": {"this_property": ["r²SCAN+U+rVV10 single point, 14 runs (spin-polarised): from 17 s (18 atoms, 30 k-points) to 90 s (36 atoms, 18 k-points) on 16 vCPUs, summing to 8.2 min.", "UppASD, classical Heisenberg Monte Carlo temperature scan with the model's ground state (1 spin and 6 couplings per cell, supercells of some thousands of spins): 23 s on 16 vCPUs (AMD EPYC).", "Together these used 2.3 vCPU-hours."]}}